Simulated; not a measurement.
{"formula": "PbAlRuO6", "space_group": "P-31c", "property": "refractive index and optical absorption", "method": {"name": "r²SCAN by independent particles, moved to HSE06's gap, without excitons, local fields, phonons or spin–orbit coupling", "program": "dft", "known_error": "We have no test on magnets, and in our tests on 54 other crystals with direct gaps over 1.2 eV, it missed the refractive index measured below the gap by 3% on average."}, "notes": ["Spin–orbit coupling, which is left out, may change the gap and this spectrum.", "The onsets share the error of HSE06's gap. In our one test on a magnet of a 4d or 5d metal HSE06's gap was about 2 eV wider than the measured one, and in 44 magnetic insulators of 3d metals it missed by 0.7 eV on average.", "The remaining notes are on the crystal's structure and ground state.", "A non-collinear magnetic order, of which none was calculated, may be lower.", "The magnetic orders were compared without spin–orbit coupling, which is strong on Ru, and can change which is lowest.", "r²SCAN can choose the wrong magnetic order, or give one to a crystal that really has none."], "caution": "Some of these results are doubtful; see the notes after them.", "structure": {"cell": {"a": 5.019, "c": 9.168}, "sites": [["Pb", "2b", 0, 0, 0], ["Al", "2c", "1/3", "2/3", 0.25], ["Ru", "2d", "2/3", "1/3", 0.25], ["O", "12i", 0.0071, 0.365, 0.137]], "relaxed_in": "r²SCAN", "starting_structure": "a calculated one from the Alexandria database"}, "values": {"refractive_index_at_long_wavelengths": 2.7, "electronic_permittivity": 7.3, "refractive_index_at_589_nm": 3.5, "refractive_index_at_589_nm_by_polarisation": {"across c": 3.48, "along c": 3.53}, "birefringence_at_long_wavelengths": 0.107, "birefringence_at_589_nm": 0.113, "abbe_number": null, "onset_of_direct_absorption_at_1_per_μm_eV": 2.03, "onset_above_band_gap_eV": 0.16, "onset_of_direct_absorption_at_10_per_μm_eV": 2.17, "direct_absorption_at_589_nm_per_μm": 4.5, "efficiency_of_an_ideal_solar_cell_0.5_μm_thick_by_direct_absorption_percent": 20.7}, "ground_state": {"method": "r²SCAN", "program": "dft", "energy_above_hull_meV_per_atom": 15, "magnetic_order": "antiferromagnetic"}, "notes_on_the_results": {"notes": ["Every transition is moved up by 1.18 eV, which makes the least direct gap 1.91 eV, as in HSE06. The band gap in HSE06 is 1.88 eV, and without phonons nothing is absorbed between the two.", "The transition across r²SCAN's least direct gap is forbidden or nearly so: its Kane energy 2|p|²/m is under 0.01 eV. No transition at that point up to 3.0 eV higher has a mean Kane energy of 1 eV.", "The polarisations' onsets lie close together: their spread, from where one reaches 1 per μm to where all do, is 0.02 eV.", "Up to 9 eV, the mean ε₂, smoothed by 0.1 eV, has peaks of 8.3 at 2.8 eV, 6.7 at 3.6 eV and 5.2 at 7.6 eV.", "Light of 589 nm lies above the direct gap, so the index there is the real part of a complex one, which we haven't tested and which can change fast with the wavelength. The mean index rises by 0.3079 from 656 to 486 nm, for an Abbe number of 8.1, which doesn't count, since the crystal absorbs at or near those wavelengths.", "Sunlight (AM1.5G) offers 17.5 mA/cm² above the band gap of 1.88 eV, of which a film 500 nm thick on a mirror, with no reflection at its front, absorbs 14.3. With only the radiative loss of a perfect absorber with that gap, a film's efficiency would be 20.7%. That is as uncertain as the absorption near the edge.", "The shift exceeds the gap that it corrects, so the strength of the absorption near the edge is uncertain. Where that absorption is strong, the index is uncertain too, even at long wavelengths. In a magnet one shift for all transitions is crude, and those within an ion's own shell, which colour many such crystals, are missing. Its magnetic order, with its orbitals, has less symmetry than the given structure, and so adds to any difference between polarisations. Domains, or warmth, would average that part out. With Pb, spin–orbit coupling could lower the edge by anything from almost nothing to about 1.2 eV, and no value from this spectrum is corrected for that. If p, d or f levels of Pb form a band edge, spin–orbit coupling mixes them, which can brighten a weak or forbidden transition, though not one that parity forbids.", "The order of its spins splits polarisations that the given structure makes alike, so the spread of the onsets is unsure, and the birefringence may owe something to that order.", "The remaining notes are on the crystal's structure and ground state.", "The ground state's band edges weren't searched for again with spin–orbit coupling, so its gap with that may be too wide.", "Without a U, the gap in r²SCAN of a compound with moments on an open d shell can be several times too narrow."]}, "run_times": {"this_property": ["HSE06 single point with band energies (36 atoms, 16 k-points, bands at 7 k-points, spin-polarised): 2.8 min on 16 vCPUs (Intel Xeon).", "r²SCAN single point with independent-particle optics (36 atoms, 90 k-points, 45-point k-mesh for the optics, 251 bands, k·p interpolation between the k-points, spin-polarised): 1.8 min on 16 vCPUs (Intel Xeon).", "r²SCAN single point with independent-particle optics (36 atoms, 90 k-points, 1 k-point for the optics, 65 empty bands, spin-polarised): 44 s on 16 vCPUs (Intel Xeon).", "Together these used 85 vCPU-minutes."]}}